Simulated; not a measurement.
{"formula": "Mo2SeS3", "space_group": "P3m1", "property": "point defect", "of": {"defect": "Mo vacancy", "site": ["Mo", "1b", "1/3", "2/3", 0.4899]}, "method": {"name": "HSE06 supercell at one k-point, with the atoms held where r²SCAN+rVV10 left them after a search in PBEsol, and corrected for its size", "program": "VASP 6.6.1, with our DFT code for the band gap and the permittivities, and pydefect 0.10.1 for the correction", "known_error": "This sort of defect wasn't checked systematically, but donors' levels deeper than 0.1 eV were 0.3 eV from measured ones on average, and anion vacancies' 0.5 eV."}, "notes": ["Charges from +2 to −4 were calculated, in a supercell of 54 atoms whose images lie 9.6 Å apart. There, at one mean-value k-point, away from Γ, VASP relaxed 48 defect structures with PBEsol, and then, with r²SCAN+rVV10, the best at each charge that the defect held. A relaxation stops, often at its first step in the second functional, once it is predicted to gain under 4 meV more in the first or 8 meV in the second, and that gain is counted. One that runs out of steps may have up to 50 meV left. The size correction (after Kumagai and Oba) uses a static permittivity of 6.1 to 15.4 by axis. Of two sites it is on the one that is lowest at a charge of −4, by 0.12 eV in PBEsol. Its other charges were started only there, and on another site its levels may differ.", "At a charge of −2 or above, the vacancy's holes can bond the anions around it in many ways. So further starting structures brought those anions together, or moved one towards the empty site. The most promising new structures, if any, were also relaxed in r²SCAN+rVV10, and count where it finds them clearly lower. A still lower one isn't ruled out.", "Each charge's spin was chosen at a k-point that splits degenerate levels, and in PBEsol unless another came close there, so a higher one may be the true one."], "caution": "The crystal's structure or ground state is in some doubt; see the notes after the results.", "values": {"host_band_gap_eV": 1.17, "stable_charges": [0, -1], "transition_levels": [{"charges": "0/-1", "above_valence_band_eV": 0.56, "below_conduction_band_eV": 0.61}]}, "structure": {"cell": {"a": 3.205, "c": 12.595}, "sites": [["Mo", "1a", 0, 0, 0], ["Mo", "1b", "1/3", "2/3", 0.4899], ["Se", "1a", 0, 0, 0.6252], ["S", "1a", 0, 0, 0.3682], ["S", "1b", "1/3", "2/3", 0.1228], ["S", "1b", "1/3", "2/3", 0.8773]], "relaxed_in": "r²SCAN+rVV10", "starting_structure": "a calculated one from the Materials Project"}, "ground_state": {"method": "r²SCAN+rVV10", "program": "our DFT code", "energy_above_hull_meV_per_atom": 7, "magnetic_order": "none"}, "notes_on_the_results": {"notes": ["VASP then ran HSE06 on seven of the defect's structures and on the perfect cell, with the atoms held. Those are the states that were stable in r²SCAN or might become so, and the hybrid hasn't tested any other charge. The valence-band top is the perfect cell's highest level, moved by r²SCAN's step from its k-point to the true top, and the gap of 1.2 eV is HSE06's by our DFT code.", "A hybrid can put a charge's structures and spins in another order than r²SCAN+rVV10 does, and tends to favour bonds between anions. So any other one that r²SCAN+rVV10 had relaxed was to be repeated too, if by r²SCAN+rVV10's differences of energy it would come within 0.2 eV of being stable in HSE06, or within 0.8 eV where it has more such bonds than r²SCAN+rVV10's choice. That added five runs, at a charge of 0, −1 and −2, but none of them changes the stable states.", "As the Fermi level rises through the gap, the defect's charge goes from 0 to −1. (0/−1) lies 0.56 eV above the valence-band top and 0.61 eV below the conduction-band bottom. No positive state was found to be stable in the gap (though the crossing (+1/0) lies only 0.06 eV inside the valence band).", "Counting from the valence-band top, the study from r²SCAN+rVV10's energies, in the same gap, has (+1/0) at 0.05 eV; (0/−1) at 0.57 eV; (−1/−2) at 1.05 eV.", "At a charge of −1, with three unpaired electrons and 73% of the atoms' spin on four Mo, one Se and one S, its 3 nearest S (at first 2.40 Å away) move by up to 0.1 Å outwards and 0.1 Å inwards, and its 3 nearest Se (at first 2.52 Å away) move about 0.1 Å inwards. At a charge of 0, with two unpaired electrons and 68% of the atoms' spin on two Mo, two S and one Se, its 3 nearest S (at first 2.40 Å away) move by under 0.05 Å on average, and its 3 nearest Se (at first 2.52 Å away) move by up to 0.1 Å outwards and 0.3 Å inwards.", "The remaining notes are on the crystal's structure and ground state.", "An estimate puts this formula's other structure higher. It rests on a stored DFT result in our DFT code's r²SCAN, shifted by a fit to the scale of our DFT code's r²SCAN+rVV10. Only the shift depends on a structure that a learned potential relaxed.", "At its size, the gap in r²SCAN+rVV10 is typically 20 to 40% too narrow, by our tests, and can be under half the real one."]}, "run_times": {"this_property": ["Our DFT code, r²SCAN single point, 2 runs (6 atoms): 5 s (98 k-points) and 9 s (432 k-points) on 4 vCPUs (Intel Xeon).", "Our DFT code, r²SCAN single point with band energies, 3 runs (6 atoms, 225 k-points): from 6 s (bands at 4 k-points) to 17 s (bands at 179 k-points) on 4 vCPUs, summing to 31 s.", "Our DFT code, HSE06 single point with band energies (6 atoms, 225 k-points, bands at 2 k-points): 55 s on 16 vCPUs (AMD EPYC).", "Our DFT code, HSE06 single point (6 atoms, 225 k-points): 40 s on 16 vCPUs (AMD EPYC).", "Our DFT code, r²SCAN DFPT Γ-point phonons, permittivity and Born charges with their ground state (6 atoms, 225 k-points, further k-points of its own for the field's response): 19 s on 16 vCPUs (AMD EPYC).", "pydefect, finite-size charge corrections, 55 runs: 2 to 4 s each on 4 vCPUs, summing to 2.1 min.", "Its runs, timed or not, include those on the perfect crystal, and the semilocal search for the defect's structures."]}}